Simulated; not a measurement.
{"formula": "Rb3Ac2PuSe6", "space_group": "C2/m", "property": "band gap", "method": {"name": "HSE06, without phonons or spin–orbit coupling", "program": "dft", "known_error": "We have no test on such magnets, and in our tests on four magnetic dioxides of actinides HSE06 missed the measured gap by 0.3 eV on average."}, "notes": ["The least direct gap is taken within one spin.", "Spin–orbit coupling, which is left out, splits a partly filled f shell, and may change this gap markedly.", "Coordinates of k are in the reciprocal axes of the conventional cell.", "The remaining notes are on the crystal's structure and ground state.", "A partly filled 5f shell has several states in r²SCAN, and a calculation can end in one that is up to 0.1 eV per atom above the lowest, with another gap and another ranking of the magnetic orders.", "r²SCAN puts the filled 5f levels of plutonium too high and the empty ones too low, so the real gap may be much wider than r²SCAN's.", "r²SCAN+rVV10 can choose the wrong magnetic order, or give one to a crystal that really has none."], "caution": "The crystal's structure or ground state is in some doubt; see the notes after the results.", "values": {"band_gap_eV": 2.68, "gap_type": "indirect", "valence_top_at": "Γ", "conduction_bottom_at": "zone-boundary point k = (0, 1, 0)", "least_direct_gap_eV": 2.94, "least_direct_gap_at": "Γ", "band_gap_with_spin_orbit_eV": null}, "structure": {"cell": {"a": 7.8, "b": 13.466, "c": 8.313, "beta": 108.23}, "sites": [["Rb", "2a", 0, 0, 0], ["Rb", "4g", 0, 0.3315, 0], ["Ac", "4h", 0, 0.1664, 0.5], ["Pu", "2d", 0, 0.5, 0.5], ["Se", "4i", 0.2492, 0, 0.7073], ["Se", "8j", 0.2289, 0.3402, 0.7067]], "relaxed_in": "r²SCAN+rVV10", "starting_structure": "a calculated one from the Alexandria database"}, "ground_state": {"method": "r²SCAN+rVV10", "program": "dft", "energy_above_hull_meV_per_atom": 7, "band_gap_eV": 1.0, "band_gap_with_spin_orbit_eV": 0.85, "magnetic_order": "ferromagnetic", "kind_of_order_is_decided_in_this_method": false}, "notes_on_the_results": {"notes": ["Both edges belong to the majority spin.", "HSE06 with spin–orbit coupling isn't set up here for magnets. The change that the coupling makes in r²SCAN+rVV10 would leave a gap of 2.53 eV, but what it does to this partly filled shell there needn't hold in HSE06.", "The remaining notes are on the crystal's structure and ground state.", "The ground state's moments on plutonium are the spins alone, without the orbital moments that spin–orbit coupling brings. The real moments on plutonium, and their order, may be quite different, or they may vanish.", "The magnetic order is undecided, since the lowest states are too close to rank with confidence."]}, "run_times": {"this_property": ["HSE06 single point with band energies, 2 runs (12 atoms, 12 k-points, bands at 6 k-points, spin-polarised): 3.3 to 3.6 min each on 32 vCPUs (AMD EPYC).", "PBEsol+U single point, 2 runs (12 atoms, 8 k-points, spin-polarised): 10 to 20 s each on 4 vCPUs (AMD EPYC).", "PBEsol+U search for the lowest filling of the orbitals (12 atoms, 8 k-points, spin-polarised, light settings): 54 s on 4 vCPUs (AMD EPYC).", "Together these used 3.8 vCPU-hours."]}}